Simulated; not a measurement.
{"formula": "AgPt(SO4)2", "space_group": "C2/m", "property": "refractive index and optical absorption", "method": {"name": "r²SCAN by independent particles, moved to HSE06's gap, without excitons, local fields, phonons or spin–orbit coupling", "program": "dft", "known_error": "We have no test on magnets, and in our tests on 54 other crystals with direct gaps over 1.2 eV, it missed the refractive index measured below the gap by 3% on average."}, "notes": ["In a magnet one shift for all transitions is crude, and those within an ion's own shell, which colour many such crystals, are missing. If p, d or f levels of Pt form a band edge, spin–orbit coupling mixes them, which can brighten a weak or forbidden transition, though not one that parity forbids.", "Spin–orbit coupling, which is left out, may change the gap and this spectrum.", "The onsets share the error of HSE06's gap. In our one test on a magnet of a 4d or 5d metal HSE06's gap was about 2 eV wider than the measured one, and in 44 magnetic insulators of 3d metals it missed by 0.7 eV on average.", "The remaining notes are on the crystal's structure and ground state.", "The magnetic orders were compared without spin–orbit coupling, which is strong on Pt, and can change which is lowest.", "r²SCAN can choose the wrong magnetic order, or give one to a crystal that really has none."], "caution": "The crystal's structure or ground state is in some doubt; see the notes after the results.", "values": {"refractive_index_at_long_wavelengths": 1.96, "electronic_permittivity": 3.83, "refractive_index_at_589_nm": 2.1, "refractive_index_at_589_nm_by_polarisation": {"along b": 2.04, "at 43° from a": 2.04, "at 46° from c": 2.22}, "birefringence_at_long_wavelengths": 0.123, "birefringence_at_589_nm": 0.184, "abbe_number": null, "onset_of_direct_absorption_at_1_per_μm_eV": 2.68, "onset_above_band_gap_eV": 0.22, "onset_of_direct_absorption_at_10_per_μm_eV": 2.72, "direct_absorption_at_589_nm_per_μm": 0, "efficiency_of_an_ideal_solar_cell_0.5_μm_thick_by_direct_absorption_percent": 8.3}, "structure": {"cell": {"a": 8.401, "b": 5.118, "c": 7.344, "beta": 92.7}, "sites": [["Ag", "2a", 0, 0, 0], ["Pt", "2c", 0, 0, 0.5], ["S", "4i", 0.3643, 0, 0.2839], ["O", "4i", 0.2816, 0, 0.1075], ["O", "4i", 0.2702, 0, 0.4447], ["O", "8j", 0.0253, 0.2611, 0.7091]], "relaxed_in": "r²SCAN", "starting_structure": "a calculated one, made by putting other elements into a structure from the Materials Project or the Crystallography Open Database and relaxing it with the learned potential PET-OMat"}, "ground_state": {"method": "r²SCAN", "program": "dft", "energy_above_hull_meV_per_atom": 22, "magnetic_order": "antiferromagnetic"}, "notes_on_the_results": {"notes": ["Every transition is moved up by 1.31 eV, which makes the least direct gap 2.68 eV, as in HSE06. The band gap in HSE06 is 2.45 eV, and without phonons nothing is absorbed between the two.", "The transition across r²SCAN's least direct gap is forbidden or nearly so: its Kane energy 2|p|²/m is under 0.01 eV. No transition at that point up to 3.0 eV higher has a mean Kane energy of 1 eV. But absorption is strong just above that gap, so the transition across the least direct gap doesn't describe the edge.", "The polarisations' onsets lie close together: their spread, from where one reaches 1 per μm to where all do, is 0.04 eV.", "Up to 10 eV, the mean ε₂, smoothed, has peaks of 2.5 at 2.8 eV, 2.1 at 3.3 eV, 1.7 at 5.2 eV and 2.1 at 7.4 eV.", "The mean index rises by 0.2556 from 656 to 486 nm, for an Abbe number of 4.3, which doesn't count, since the crystal absorbs at or near those wavelengths.", "Sunlight (AM1.5G) offers 6.8 mA/cm² above the band gap of 2.45 eV, of which a film 500 nm thick on a mirror, with no reflection at its front, absorbs 4.2 by direct transitions. With only the radiative loss of a perfect absorber with that gap, a film's efficiency would be 8.3%.", "The remaining notes are on the crystal's structure and ground state.", "Without a U, the gap in r²SCAN of a compound with moments on an open d shell can be several times too narrow."]}, "run_times": {"this_property": ["HSE06 single point with band energies (24 atoms, 36 k-points, bands at 4 k-points, spin-polarised): 76 s on 16 vCPUs (AMD EPYC).", "r²SCAN single point with independent-particle optics, 2 runs (24 atoms, 144 k-points, spin-polarised): 23 s (1 k-point for the optics, 41 empty bands) and 11 min (80 empty bands) on 16 vCPUs (AMD EPYC).", "Together these used 3.3 vCPU-hours."]}}